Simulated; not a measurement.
{"formula": "Cu2CdMnS4", "space_group": "I-42m", "property": "electric field gradients and quadrupole couplings", "method": {"name": "r²SCAN", "program": "dft", "known_error": "In our tests on 74 crystals, none a known magnet or with a U, 83 quadrupole couplings lay typically 10% from the measured ones, but small ones can be far off, and in four salts with nearly degenerate d orbitals Fe's Mössbauer splittings were mostly 1.6 to 3 times too large."}, "notes": ["The gradients are for atoms at rest. Vzz is the tensor's principal value of largest size. A coupling is the size of eQVzz/h, for the isotope's tabulated quadrupole moment Q (Stone, IAEA, INDC(NDS)-0833, 2021).", "The gradients are those of the magnetic state, whose order, uneven filling of the orbitals or slight distortion can give a site a gradient or an asymmetry that the structure's symmetry forbids. Where it makes a site's atoms differ, the largest is given. An NQR line leaves out the hyperfine field of that order, which would split it.", "The remaining notes are on the crystal's structure and ground state.", "Without a U, r²SCAN can turn an insulating sulfide or selenide with moments into a metal, as r²SCAN did GaV₄S₈ in our tests, though most such metals had no gap in HSE06 either.", "r²SCAN can give a metal moments that are too large, or that the real one lacks, and can choose the wrong order."], "caution": "Some of these results are doubtful; see the notes after them.", "structure": {"cell": {"a": 5.445, "c": 10.659}, "sites": [["Cu", "4d", 0, 0.5, 0.25], ["Cd", "2a", 0, 0, 0], ["Mn", "2b", 0, 0, 0.5], ["S", "8i", 0.2304, 0.2304, 0.3634]], "relaxed_in": "r²SCAN", "starting_structure": "a calculated one from the Alexandria database"}, "values": {"sites": {"Cu": {"Vzz_1e21_V_per_m2": -0.33, "asymmetry": 0.0, "Vzz_axis": "along c", "isotope": "63Cu", "quadrupole_coupling_size_MHz": 1.77, "highest_NQR_line_MHz": 0.885}, "Cd": {"Vzz_1e21_V_per_m2": 1.21, "asymmetry": 0.0}, "Mn": {"Vzz_1e21_V_per_m2": -1.91, "asymmetry": 0.0, "isotope": "55Mn", "quadrupole_coupling_size_MHz": 15.2, "highest_NQR_line_MHz": 4.56}, "S": {"Vzz_1e21_V_per_m2": -0.17, "asymmetry": 0.09, "isotope": "33S", "quadrupole_coupling_size_MHz": 0.281, "highest_NQR_line_MHz": 0.141}}}, "ground_state": {"method": "r²SCAN", "program": "dft", "energy_above_hull_meV_per_atom": 38, "magnetic_order": "ferrimagnetic"}, "notes_on_the_results": {"notes": ["At Cu, a coarser mesh of k-points changes the gradient by 9%.", "By Löwdin's projections, Cu's d orbitals hold 9.63 electrons, and dxy + dx²−y² − (dxz + dyz)/2 − dz² is −0.05, with z along the axis of Vzz. These counts move charge from anions to cations, so they compare only between sites with like neighbours, and to about 0.03 electron. A positive imbalance makes Vzz more positive, but uneven p orbitals, which aren't counted, often outweigh it.", "At Cd, Mn and S, a coarser mesh of k-points may change the gradient by up to a quarter, or by 0.04 × 10²¹ V/m² where it is small.", "The remaining notes are on the crystal's structure and ground state.", "The Mn ions lie on a symmetry axis and, by a rough count from the net moment, may have their d level partly filled. Uniform strains that split it led to no clearly lower state, but no run started from a Jahn–Teller distortion that alternates from ion to ion. So r²SCAN could have missed a gap that needs such a distortion, or an order of the orbitals or charges."]}, "run_times": {"this_property": ["r²SCAN single point with electric field gradients, 2 runs (8 atoms, spin-polarised): 58 s (1,152 k-points) and 1.9 min (15×15×15 k-mesh) on 16 vCPUs (Intel Xeon).", "r²SCAN single point (8 atoms, 600 k-points, spin-polarised): 2.3 min on 4 vCPUs (Intel Xeon).", "Together these used 55 vCPU-minutes."]}}